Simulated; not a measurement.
{"material": "amorphous Hf₇₀Al₃₀ oxide", "family": "amorphous high-κ oxides", "design": {"base": "Hf", "second": "Al", "second_percent": 30, "third": null, "third_percent": 0, "fourth": null, "fourth_percent": 0, "nitrogen": 0}, "nominal_atomic_percent": {"Al": 10.53, "Hf": 24.56, "O": 64.91}, "method": "One cell of this glass, which learned potentials quenched from the melt and DFT then relaxed. One cell's values scatter about the glass's. Springs kept the hot anions from pairing. So fast a quench leaves more disorder than a real glass has, and the composition may really crystallise or unmix. VASP then calculated the cells in r²SCAN+rVV10 at one k-point, without spin. A cell counts as relaxed if no force is over 0.15 eV/Å. A learned potential proposes how the ions follow a strain or a field, and directions in which it slides are pinned. That can leave one cell's modulus a fifth too high. The moduli are Voigt's averages, an upper bound. Neighbours are counted within 1.32 times the cation's usual distance to its three nearest anions, and their means are over the cations. The mean bond length averages each kind of bond's median. The formation energy is from the elements' crystals and molecules, whose runs had their own cutoff and k-meshes, with no correction. The electrons' responses are plain r²SCAN's. The spectrum is of independent electrons on a finer mesh, with the empty bands raised by HSE06's shift. Tauc's line is fitted where α is 30,000 to 200,000 per cm, and no gap is given where it ends well below the cells' lowest transitions. The index is at 633 nm, from ε∞ in a finite field, with that spectrum's dispersion.", "check_against_measurements": {"summary": "Against measurements on dense films and bulk glasses of oxides and oxynitrides, this method's mean error, and its root-mean-square error in a change, were: density 1% low and 5% (45 cases); Young's modulus 18% low and 21% (29 cases); index 1% high and 3% (34 cases); dielectric constant κ 3% low and 37% (76 cases); Tauc gap 13% low and 23% (31 cases, and 1 with no value). Over amorphous materials of all sorts, they were 1% high and 2% for 50 bond lengths, and 1% high and 13% for 53 coordination numbers. No formation energy or thermal conductivity was compared.", "properties": {"density": {"bar": "met", "least_change_taken_as_resolved": "12%"}, "Young's modulus": {"bar": "missed, with an error in a change of 21% (23% among films), against a bar of 11% and 64% for predicting no change", "least_change_taken_as_resolved": "26%"}, "refractive index": {"bar": "missed, with an error in a change of 4.1% among films, against a bar of 3.5% and 19% for predicting no change", "least_change_taken_as_resolved": "7%"}, "dielectric constant κ": {"bar": "missed, with an error in a change of 37% (45% among films), against a bar of 15% and 90% for predicting no change", "least_change_taken_as_resolved": "57%"}, "Tauc gap": {"bar": "missed, with an error in a change of 23%, against a bar of 9% and 39% for predicting no change", "least_change_taken_as_resolved": "26%"}, "mean bond length": {"bar": "missed, with an error in a change of 2.7% among films, against a bar of 2% and 22% for predicting no change", "least_change_taken_as_resolved": "4%"}, "mean coordination number": {"bar": "missed, with an error in a change of 13% (15% among films), against a bar of 10% and 69% for predicting no change", "least_change_taken_as_resolved": "17%"}}}, "atoms_in_the_cell": {"Al": 10, "Hf": 24, "O": 63}, "density_g_per_cm3": 8.174, "youngs_modulus_gpa": 166.539, "mean_coordination": 6.059, "mean_bond_length_angstrom": 2.051, "formation_energy_ev_per_atom": -3.586, "static_dielectric_constant": 17.32, "refractive_index": 2.015, "tauc_gap_ev": 5.365, "bulk_modulus_gpa": 128.532, "shear_modulus_gpa": 64.849, "electronic_dielectric_constant": 3.954, "hse06_gap_between_levels_at_gamma_ev": 5.232, "failures": [], "structure_from_the_learned_potential": {"cubic_cell_side_angstrom": 10.436, "positions_angstrom": {"Al": [[5.425, 6.399, 10.036], [0.774, 9.82, 0.247], [7.618, 3.074, 6.813], [2.94, 5.257, 4.88], [0.873, 3.017, 4.682], [4.614, 0.915, 7.386], [1.11, 6.308, 2.689], [6.283, 8.546, 7.6], [0.024, 8.856, 2.957], [2.794, 9.947, 2.959]], "Hf": [[9.611, 1.897, 1.589], [8.683, 0.18, 7.155], [6.208, 5.597, 5.517], [4.366, 9.296, 10.028], [6.426, 1.223, 9.835], [0.907, 4.173, 10.193], [6.01, 3.912, 2.077], [1.688, 1.831, 7.955], [4.734, 6.868, 2.626], [4.359, 3.953, 7.967], [3.13, 7.068, 7.341], [1.365, 9.975, 5.871], [6.799, 1.612, 4.296], [8.541, 6.779, 2.479], [5.174, 9.229, 4.859], [8.865, 4.127, 3.8], [0.154, 5.276, 7.234], [1.975, 7.227, 10.347], [8.937, 7.469, 9.289], [8.607, 7.825, 5.568], [8.049, 4.24, 9.434], [7.514, 9.513, 1.749], [2.658, 1.587, 0.708], [3.554, 1.945, 4.663]], "O": [[8.067, 9.076, 8.388], [0.328, 8.438, 9.681], [4.663, 8.408, 6.664], [3.355, 10.331, 4.831], [2.458, 3.678, 4.238], [2.936, 8.364, 8.928], [8.653, 8.769, 3.35], [7.648, 4.961, 2.23], [7.774, 1.846, 8.3], [8.086, 6.128, 4.471], [3.347, 2.812, 6.68], [4.236, 5.489, 6.154], [1.93, 8.231, 6.368], [10.222, 10.313, 1.655], [1.747, 5.522, 0.994], [1.083, 2.767, 1.244], [2.72, 3.063, 9.56], [8.702, 4.261, 7.53], [10.157, 2.518, 3.468], [5.138, 2.209, 8.463], [10.37, 7.255, 3.856], [1.83, 5.668, 6.195], [6.49, 10.31, 3.416], [3.968, 7.527, 0.673], [8.699, 8.001, 0.801], [5.181, 2.502, 3.447], [7.241, 6.032, 9.733], [6.126, 9.767, 0.436], [4.143, 8.823, 3.048], [8.178, 1.631, 5.809], [6.554, 3.18, 0.142], [2.739, 6.292, 3.465], [1.646, 6.029, 8.724], [10.061, 5.242, 2.527], [0.164, 0.589, 7.488], [5.606, 10.223, 8.336], [4.432, 0.976, 0.084], [9.411, 3.273, 0.123], [7.229, 3.747, 5.073], [9.763, 5.552, 9.535], [1.221, 0.879, 9.818], [6.606, 7.58, 2.099], [1.245, 9.72, 3.806], [5.136, 5.383, 1.081], [2.937, 1.296, 2.737], [4.261, 5.713, 8.875], [7.025, 6.997, 6.755], [0.661, 3.544, 8.183], [5.605, 7.343, 4.493], [2.472, 9.851, 0.992], [10.223, 4.226, 5.369], [0.965, 7.845, 1.702], [7.125, 9.383, 6.018], [5.225, 5.081, 3.639], [9.596, 7.044, 7.195], [1.485, 1.658, 5.559], [6.224, 4.185, 7.283], [8.049, 0.838, 0.715], [5.314, 1.145, 5.733], [2.955, 0.336, 7.476], [9.765, 9.482, 5.782], [5.63, 7.91, 9.154], [7.827, 2.515, 2.753]]}}, "structure_relaxed_by_dft": {"cubic_cell_side_angstrom": 10.415, "positions_angstrom": {"Al": [[5.408, 6.41, 10.036], [0.749, 9.782, 0.266], [7.607, 3.071, 6.789], [2.975, 5.242, 4.858], [0.879, 3.009, 4.68], [4.593, 0.965, 7.359], [1.097, 6.302, 2.679], [6.276, 8.539, 7.583], [0.007, 8.839, 2.963], [2.78, 9.925, 2.957]], "Hf": [[9.593, 1.903, 1.577], [8.661, 0.182, 7.135], [6.212, 5.592, 5.512], [4.345, 9.305, 9.968], [6.414, 1.214, 9.815], [0.9, 4.178, 10.171], [5.98, 3.893, 2.07], [1.668, 1.805, 7.954], [4.714, 6.855, 2.622], [4.345, 3.947, 7.97], [3.129, 7.044, 7.32], [1.361, 9.953, 5.864], [6.801, 1.593, 4.281], [8.501, 6.759, 2.464], [5.169, 9.217, 4.851], [8.853, 4.122, 3.802], [0.164, 5.262, 7.216], [1.978, 7.216, 10.33], [8.913, 7.441, 9.256], [8.6, 7.812, 5.549], [8.011, 4.217, 9.389], [7.494, 9.49, 1.733], [2.638, 1.584, 0.708], [3.566, 1.937, 4.64]], "O": [[8.046, 9.068, 8.371], [0.32, 8.409, 9.654], [4.66, 8.378, 6.645], [3.342, 10.316, 4.834], [2.468, 3.665, 4.241], [2.922, 8.337, 8.901], [8.613, 8.733, 3.351], [7.603, 4.947, 2.259], [7.763, 1.863, 8.28], [8.073, 6.106, 4.47], [3.42, 2.748, 6.655], [4.248, 5.469, 6.157], [1.925, 8.204, 6.344], [10.181, 10.289, 1.673], [1.735, 5.521, 1.01], [1.085, 2.776, 1.245], [2.722, 3.06, 9.545], [8.705, 4.254, 7.486], [10.153, 2.518, 3.46], [5.152, 2.22, 8.459], [10.341, 7.235, 3.849], [1.862, 5.632, 6.189], [6.48, 10.274, 3.403], [3.974, 7.525, 0.668], [8.686, 7.986, 0.793], [5.181, 2.483, 3.429], [7.217, 6.017, 9.731], [6.102, 9.756, 0.428], [4.126, 8.806, 3.056], [8.181, 1.637, 5.788], [6.533, 3.174, 0.152], [2.726, 6.294, 3.464], [1.638, 5.998, 8.724], [10.026, 5.234, 2.501], [0.162, 0.561, 7.484], [5.588, 10.22, 8.297], [4.41, 0.978, 0.059], [9.39, 3.267, 0.101], [7.195, 3.73, 5.059], [9.726, 5.53, 9.489], [1.18, 0.874, 9.817], [6.577, 7.556, 2.061], [1.234, 9.706, 3.803], [5.103, 5.368, 1.087], [2.928, 1.287, 2.729], [4.253, 5.718, 8.865], [7.021, 6.994, 6.755], [0.675, 3.533, 8.162], [5.621, 7.331, 4.474], [2.457, 9.832, 0.99], [10.22, 4.232, 5.353], [0.96, 7.851, 1.699], [7.115, 9.38, 6.001], [5.176, 5.064, 3.656], [9.595, 7.037, 7.175], [1.478, 1.663, 5.58], [6.236, 4.188, 7.31], [8.036, 0.836, 0.702], [5.322, 1.12, 5.704], [2.953, 0.328, 7.491], [9.739, 9.476, 5.756], [5.626, 7.909, 9.133], [7.83, 2.503, 2.746]]}}, "run_times": ["melt and quench on the learned potential PET-MAD-S 1.6 (with VASP's single points, to correct its pressure), 6 runs (97 to 102 atoms): 4,516 to 12,273 s each on 4 vCPUs (AMD EPYC).", "r²SCAN+rVV10 relaxation in VASP, 6 runs (97 to 102 atoms): 303 to 548 s each on 16 vCPUs (AMD EPYC).", "r²SCAN response to a field in VASP, 4 runs (97 atoms): 1,054 to 1,281 s each on 16 vCPUs (AMD EPYC).", "r²SCAN+rVV10 force constants in VASP, 4 runs (97 atoms): 450 to 812 s each on 16 vCPUs (AMD EPYC, Intel Xeon).", "r²SCAN+rVV10 elastic constants in VASP, 5 runs (97 to 100 atoms): 840 to 1,615 s each on 16 vCPUs (AMD EPYC, Intel Xeon).", "HSE06 levels in VASP, 4 runs (97 atoms): 152 to 215 s each on 16 vCPUs (AMD EPYC, Intel Xeon).", "r²SCAN optical spectrum in VASP, 4 runs (97 atoms): 481 to 1,071 s each on 16 vCPUs (AMD EPYC, Intel Xeon).", "r²SCAN+rVV10 elastic constants in VASP, with no result: 1,094 s on 16 vCPUs (AMD EPYC)."]}